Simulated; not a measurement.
{"property": "core-level binding energies and their shifts (XPS)", "surface": "bare NiSi(010), in the setting Pnma, whose b is the shortest axis", "species": "AlEt3 (triethylaluminium), adsorbed whole. Its Al is bonded to 2 Ni of the surface; 1 of its C is bonded to 1 Ni of the surface.", "structure_from": "r²SCAN+rVV10 in our DFT code relaxed it, after a search with a learned potential. It's the lowest structure found in which the adsorbate stays whole, but the search also met a lower product of a reaction. In that functional it lies at -1.75 eV from the clean slab and the free adsorbate.", "series": ["Core levels after adsorption of compounds of Al on bare NiSi(010), in the setting Pnma, whose b is the shortest axis, changing the ligands", "Core levels after adsorption of AlEt3 on bare silicides and aluminides, changing the compound"], "slab": "The slab was cut from the bulk crystal, with 5 atomic layers. The lowest 2 are held at the bulk's places. Here its cell has 40 Ni, 40 Si, Al, 6 C and 15 H in all, on 1.13 nm², which makes 0.89 of the added species per nm². This five-layer slab takes a (1×2) distortion of up to 0.5 Å, which is calculated and not a measured one, and an adsorbate can change it. The clean face is metastable, as a rearranged form of a slab of 80 atoms lies about 0.1 eV lower in r²SCAN+rVV10.", "definition": "A binding energy is the energy that takes one electron out of that atom's core shell, with the other electrons relaxed and the nuclei held, as in the main line of an X-ray photoelectron spectrum (XPS). It counts from the Fermi level. For a shift from a gas, the clean face's work function is added. A shift is this line less the other, so that a positive one is a higher binding energy. Its initial-state part is the change in the depth of the shell's Kohn–Sham level without a hole, and its final-state part is the rest, which is negative where the hole is better screened. Satellites, multiplets and vibrations are left out.", "method": "Plane-wave PAW DFT in VASP 6.6.1, in r²SCAN, RPBE and PBEsol, all on that one structure, with a cutoff of 450 eV, real-space projectors, Gaussian smearing of 0.15 eV, a shifted 3×3 mesh, and the Coulomb kernel cut off across the vacuum. The PAW files are Ni, Si_GW, Al_GW, C and H. Each energy is the difference of two self-consistent total energies, with and without the hole (ΔSCF). The hole is spherical and has no spin, and the rest of the core is frozen. The runs have no spin. The electron goes to the Fermi level. Our own classical correction, for a charge and its mirror image with the calculated dipole, takes out the repulsion of the hole's periodic images. Charges are Bader's, from critic2, and count the hole's own. They're only a rough guide to a shift, since a hole makes its atom's basin swell, and the border between two atoms of one element moves easily. So a species' gain of Bader electrons overstates what the hole draws from the slab, most of all where its atom is bonded to the surface. A bond here is a distance within about 0.4 Å of the sum of two covalent radii.", "scale": "The calculation gives only differences, so each functional is made to match one measured line of each element, which no shift depends on: Al 2p3/2 at 72.7 eV from the Fermi level in aluminium (as given by Preobrajenski et al., 2021); C 1s at 290.84 eV in CH4 gas (as given by Wang and Chong, 2025); Ni 2p3/2 at 852.8 eV from the Fermi level in NiAl (as given by Hsu et al., 1988); Si 2p3/2 at 107.1 eV in SiH4 gas (our estimate from the 107.3 eV that Ozaki et al., 2016 give for Si 2p, which we take for the doublet's centre).", "known_errors": "Our lab check was on faces of metals, clean and with atoms or small molecules. r²SCAN missed 19 measured shifts of the substrate's own top atoms by 0.07 eV on average, or 20% of their mean size (RPBE by 0.06 eV and PBEsol by 0.06 eV), and by 0.1 at most, and had the right sign in 15 of the 15 of 0.2 eV or more. It missed 34 binding energies by 0.20 eV on average, or 0.05% (RPBE by 0.26 eV and PBEsol by 0.27 eV), and by 0.7 at most. In a change of those from one species or surface to another it missed by 0.29 eV, or 23% of the changes' mean size. That met our own marks. It had no case like this one, with such a species on this sort of substrate, so these values' errors may be larger. The scale of Al and Ni is set in a metallic crystal, and carries over to other materials less well. On such scales r²SCAN's binding energies of gases were off from measurements by -0.1 to +0.1 eV for Sn, -1.2 to -0.3 eV for Ti, -1.1 to -0.3 eV for Cr, +0.3 to +0.4 eV for Fe and +0.2 to +0.9 eV for Co (at most 0.3%), and no other element was tested. A distance between such a line and another element's has that error too, and shifts between like compounds should be surer. On the molecules by which we chose the PAW files, r²SCAN's shifts differed on average from those of all-electron PySCF, whose whole core relaxes, by 0.15 eV for Al (6%; 6 molecules; 0.09 eV in the final-state part alone), 0.05 eV for C (1%; 10 molecules; 0.03 eV in the final-state part alone), 0.08 eV for Ni (8%; 3 molecules; 0.23 eV in the final-state part alone) and 0.18 eV for Si (7%; 6 molecules; 0.11 eV in the final-state part alone). In tests on Al, Cu or Ru, a line moved by 0.02 eV on average and 0.07 at most with the holes twice as far apart, at the same coverage (6 holes, in PBEsol); by 0.01 eV on average and 0.02 at most with a finer k-mesh (6 holes, in PBEsol); by 0.04 eV on average and 0.14 at most with a cutoff of 600 eV and exact projectors (6 holes, in r²SCAN). At the top of a tall species the holes' distance moved one by 0.11 eV. No thicker slab of a metal was tested. No shift of a surface species from a free molecule was checked against measurements, and such a one also has the error of the face's vacuum level. The lines are for this coverage, and include the field of the species in the other cells. In three PBEsol tests outside metals, a quarter of the coverage moved a line by 0.14 to 0.37 eV, or 14 to 27% of the species' change to the vacuum level. A line also depends on its structure: bonds 0.02 Å shorter moved one molecule's Hf 4f by 0.22 eV.", "substrate": {"about": "Its own lines are of a hole in a supercell of 96 atoms of the bulk crystal, at the slab's calculated lattice. The scales' crystals have lattices of their own, so even a pure metal's line can differ a little from the one that sets its scale.", "binding_energy_eV": {"Ni 2p3/2": {"r²SCAN": 853.74, "RPBE": 853.68, "PBEsol": 853.66}, "Si 2p3/2": {"r²SCAN": 99.57, "RPBE": 99.68, "PBEsol": 99.77}}, "clean_face's_work_function_eV": {"r²SCAN": 4.72, "RPBE": 4.54, "PBEsol": 4.73}, "work_function_with_the_species_in_r²SCAN_eV": 4.45}, "lines": [{"line": "Al 2p3/2", "atom": "Al1", "which_is": "Al in AlEt3, bonded to 3 C, and to 2 Ni of the surface", "atoms_like_it_with_itself": 1, "bond_lengths_ang": {"C": [1.98, 2.0, 2.21], "surface Ni": [2.45, 2.59]}, "height_over_the_clean_face's_outermost_heavy_atom_ang": 2.3, "binding_energy_eV": {"r²SCAN": 72.27, "RPBE": 72.33, "PBEsol": 72.27}, "shifts": [{"from": "free AlEt3's Al bonded to 3 C", "eV": {"r²SCAN": -1.91, "RPBE": -1.98, "PBEsol": -1.87}, "initial-state_part_in_r²SCAN_eV": 0.66, "final-state_part_in_r²SCAN_eV": -2.57}], "in_r²SCAN": {"bader_charge_without_and_with_the_hole_e": [2.15, 1.67], "species'_gain_of_bader_electrons_with_the_hole": 1.04, "correction_for_the_hole's_images_already_included_eV": -0.03}}, {"line": "C 1s", "atom": "C2", "which_is": "C in AlEt3, bonded to 2 H, C and Al, and to Ni of the surface", "atoms_like_it_with_itself": 1, "bond_lengths_ang": {"H": [1.1, 1.11], "C": [1.53], "Al": [2.21], "surface Ni": [2.1]}, "height_over_the_clean_face's_outermost_heavy_atom_ang": 2.4, "binding_energy_eV": {"r²SCAN": 283.67, "RPBE": 283.73, "PBEsol": 283.81}, "shifts": [{"from": "free AlEt3's C bonded to 2 H, C and Al", "eV": {"r²SCAN": -0.97, "RPBE": -1.06, "PBEsol": -0.93}, "initial-state_part_in_r²SCAN_eV": 1.55, "final-state_part_in_r²SCAN_eV": -2.52}], "in_r²SCAN": {"bader_charge_without_and_with_the_hole_e": [-0.48, -1.23], "species'_gain_of_bader_electrons_with_the_hole": 0.55, "correction_for_the_hole's_images_already_included_eV": -0.04}}, {"line": "C 1s", "atom": "C3", "which_is": "C in AlEt3, bonded to 2 H, C and Al", "atoms_like_it_with_itself": 2, "bond_lengths_ang": {"H": [1.1, 1.1], "C": [1.53], "Al": [1.98]}, "height_over_the_clean_face's_outermost_heavy_atom_ang": 3.3, "binding_energy_eV": {"r²SCAN": 283.03, "RPBE": 283.13, "PBEsol": 283.18}, "shifts": [{"from": "free AlEt3's C bonded to 2 H, C and Al", "eV": {"r²SCAN": -1.61, "RPBE": -1.67, "PBEsol": -1.56}, "initial-state_part_in_r²SCAN_eV": 0.22, "final-state_part_in_r²SCAN_eV": -1.83}], "in_r²SCAN": {"bader_charge_without_and_with_the_hole_e": [-0.63, -1.28], "species'_gain_of_bader_electrons_with_the_hole": 0.42, "range_of_the_like_atoms'_initial-state_shifts_from_this_one_eV": [0.0, 0.26], "correction_for_the_hole's_images_already_included_eV": -0.13}}, {"line": "C 1s", "atom": "C4", "which_is": "C in AlEt3, bonded to 3 H and C", "atoms_like_it_with_itself": 1, "bond_lengths_ang": {"H": [1.09, 1.09, 1.09], "C": [1.53]}, "height_over_the_clean_face's_outermost_heavy_atom_ang": 3.6, "binding_energy_eV": {"r²SCAN": 284.17, "RPBE": 284.24, "PBEsol": 284.2}, "shifts": [{"from": "free AlEt3's C bonded to 3 H and C", "eV": {"r²SCAN": -1.46, "RPBE": -1.52, "PBEsol": -1.43}, "initial-state_part_in_r²SCAN_eV": 0.2, "final-state_part_in_r²SCAN_eV": -1.66}], "in_r²SCAN": {"bader_charge_without_and_with_the_hole_e": [0.11, -1.06], "species'_gain_of_bader_electrons_with_the_hole": 0.35, "correction_for_the_hole's_images_already_included_eV": -0.17}}, {"line": "C 1s", "atom": "C5", "which_is": "C in AlEt3, bonded to 3 H and C", "atoms_like_it_with_itself": 2, "bond_lengths_ang": {"H": [1.09, 1.1, 1.1], "C": [1.53]}, "height_over_the_clean_face's_outermost_heavy_atom_ang": 3.0, "binding_energy_eV": {"r²SCAN": 284.14, "RPBE": 284.18, "PBEsol": 284.15}, "shifts": [{"from": "free AlEt3's C bonded to 3 H and C", "eV": {"r²SCAN": -1.49, "RPBE": -1.58, "PBEsol": -1.49}, "initial-state_part_in_r²SCAN_eV": 0.6, "final-state_part_in_r²SCAN_eV": -2.09}], "in_r²SCAN": {"bader_charge_without_and_with_the_hole_e": [0.01, -1.1], "species'_gain_of_bader_electrons_with_the_hole": 0.43, "range_of_the_like_atoms'_initial-state_shifts_from_this_one_eV": [0.0, 0.31], "correction_for_the_hole's_images_already_included_eV": -0.08}}, {"line": "Ni 2p3/2", "atom": "Ni6", "which_is": "surface Ni bonded to 4 Si, and to C and Al of the species", "atoms_like_it_with_itself": 1, "bond_lengths_ang": {"Si": [2.26, 2.32, 2.33, 2.44], "species C": [2.1], "species Al": [2.45]}, "height_over_the_clean_face's_outermost_heavy_atom_ang": 0.4, "binding_energy_eV": {"r²SCAN": 853.22, "RPBE": 853.17, "PBEsol": 853.16}, "shifts": [{"from": "the substrate's own line", "eV": {"r²SCAN": -0.52, "RPBE": -0.51, "PBEsol": -0.5}, "initial-state_part_in_r²SCAN_eV": -0.5, "final-state_part_in_r²SCAN_eV": -0.02}], "in_r²SCAN": {"bader_charge_without_and_with_the_hole_e": [-0.47, -0.09], "correction_for_the_hole's_images_already_included_eV": 0.0}}, {"line": "Ni 2p3/2", "atom": "Ni7", "which_is": "surface Ni bonded to 5 Si, and to Al of the species", "atoms_like_it_with_itself": 1, "bond_lengths_ang": {"Si": [2.27, 2.32, 2.36, 2.38, 2.53], "species Al": [2.59]}, "height_over_the_clean_face's_outermost_heavy_atom_ang": -0.1, "binding_energy_eV": {"r²SCAN": 853.18, "RPBE": 853.14, "PBEsol": 853.13}, "shifts": [{"from": "the substrate's own line", "eV": {"r²SCAN": -0.56, "RPBE": -0.54, "PBEsol": -0.53}, "initial-state_part_in_r²SCAN_eV": -0.58, "final-state_part_in_r²SCAN_eV": 0.02}], "in_r²SCAN": {"bader_charge_without_and_with_the_hole_e": [-0.54, -0.12], "correction_for_the_hole's_images_already_included_eV": 0.0}}], "agreement_of_the_functionals": {"shifts_whose_sign_they_agree_on": 7, "shifts_whose_sign_they_disagree_on": 0, "their_mean_span": "0.08 eV, or 7% of the shifts' mean size"}, "clean_face's_top_atoms'_binding_energies_in_r²SCAN_eV": ["Ni bonded to 4 Si, 0.0 Å deep: 852.90", "Ni bonded to 5 Si, 0.1 Å deep: 852.82", "Ni bonded to 6 Si, 1.4 Å deep: 853.49", "Ni bonded to 6 Si, 2.0 Å deep: 853.55"], "structure": {"about": "In Å, with z along the outward normal. The atoms with lines are numbered, and the rest of the species and the slab's nearest atoms follow.", "cell_ang": [[10.179, 0.0, 0.0], [0.0, 11.095, 0.0], [0.0, 0.0, 21.0]], "atoms": ["Al1 0.00 0.00 0.00", "C2 -1.97 0.99 0.13", "C3 -0.14 -1.65 1.08", "C4 1.22 -2.30 1.37", "C5 -3.10 0.15 0.74", "Ni6 -1.48 0.55 -1.87", "Ni7 1.04 -0.02 -2.37", "H -3.46 0.59 1.67", "H -3.95 0.08 0.06", "H -2.78 -0.88 0.95", "H -1.30 1.31 0.95", "H -2.35 1.96 -0.21", "H 1.94 -1.58 1.76", "H 1.14 -3.12 2.10", "H 1.66 -2.73 0.46", "H -0.83 -2.39 0.67", "H -0.59 -1.32 2.03", "C 1.08 2.76 0.44", "C 1.33 1.30 0.75", "H 0.95 2.94 -0.66", "H 0.17 3.15 0.90", "H 1.90 3.43 0.71", "H 1.30 1.15 1.84", "H 2.34 1.01 0.44", "Si 0.04 2.11 -2.45", "Si -0.64 -0.18 -3.90", "Si 2.87 -1.44 -2.29", "Si -2.31 -1.58 -2.31", "Si 2.09 1.68 -3.67", "Ni -4.03 0.03 -2.37", "Si -2.86 1.60 -3.59", "Ni 1.13 -1.62 -4.29", "Si 0.32 -2.45 -2.31", "Ni 3.56 0.79 -2.25", "Si 2.69 -6.10 -2.30", "Ni 1.03 0.61 -5.47", "Ni 1.10 -7.20 -3.68", "Si 5.27 2.21 -2.33", "Ni -1.43 3.38 -3.67", "Ni 1.00 -4.67 -2.28", "Ni -1.50 -3.90 -2.33", "Si -4.81 -2.46 -2.28"]}, "run_times": ["the ground state of a slab in VASP, in PBEsol and then RPBE and then r²SCAN (102 atoms): 2,828 s on 16 vCPUs (AMD EPYC).", "a core hole of a slab in VASP, in PBEsol and then RPBE and then r²SCAN, 7 runs (102 atoms): 1,597 to 4,022 s each on 16 vCPUs (AMD EPYC, Intel Xeon)."]}